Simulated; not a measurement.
{"formula": "CuAuAl2Te4", "space_group": "I-4", "property": "Seebeck coefficient against doping and temperature", "of": {"carriers": "electrons"}, "method": {"name": "Boltzmann equation at a constant relaxation time, on r²SCAN's bands with spin–orbit coupling and without rVV10", "program": "The DFT code and BoltzTraP2 26.3.1", "known_error": "In our only tests with gaps over 1 eV in r²SCAN, on three oxides and TiCoSb, whose gaps reach 2.2 eV, it fell short of all 14 measured coefficients, typically by a third."}, "notes": ["BoltzTraP2 interpolated the bands from 196 k-points that symmetry leaves distinct, and misses further points near the edges by about 1 meV.", "Each mass is that of one parabolic band with as many electrons and the same conductivity or Seebeck coefficient.", "The values without an axis are for grains of all orientations side by side.", "While one sign of carrier conducts, the coefficient depends on how the relaxation time changes with energy, and not on its length. The second set of values has scattering in proportion to the density of states, which in doped crystals missed measurements by more, nearly always falling short, and sometimes had the wrong sign.", "Doping only moves the Fermi level in the static crystal's bands, which is crude at 10²¹ per cm³. Phonon drag and polarons are left out, and whether the crystal can be so doped or so heated isn't calculated.", "The remaining notes are on the crystal's structure and ground state.", "r²SCAN+rVV10 puts Cu's and Ag's filled d levels too high, so such a compound's gap is typically 0.6 to 1.1 eV too narrow, and can close.", "With spin–orbit coupling a gap in r²SCAN+rVV10 is usually too narrow, so it needn't be nearer the real one than the gap without."], "caution": "Some of these results are doubtful; see the notes after them.", "structure": {"cell": {"a": 6.12, "c": 12.072}, "sites": [["Cu", "2a", 0, 0, 0], ["Au", "2c", 0, 0.5, 0.25], ["Al", "2b", 0, 0, 0.5], ["Al", "2d", 0, 0.5, 0.75], ["Te", "8g", 0.2388, 0.2521, 0.88]], "relaxed_in": "r²SCAN+rVV10", "starting_structure": "a calculated one from the Open Quantum Materials Database"}, "values": {"net_doping_per_cm3": [1e+18, 1e+19, 1e+20, 1e+21], "seebeck_coefficient_microvolt_per_K": {"300 K": [-223, -78, -71, null], "600 K": [-328, -165, -135, null], "900 K": [-449, -277, -193, null]}, "seebeck_coefficient_with_scattering_by_density_of_states_microvolt_per_K": {"300 K": [-171, -38, 38, null], "600 K": [-253, -81, 36, null], "900 K": [-321, -137, 2, null]}, "seebeck_coefficient_by_axis_microvolt_per_K": {"a": {"300 K": [-223, -78, -72, null], "600 K": [-329, -167, -136, null], "900 K": [-452, -280, -195, null]}, "c": {"300 K": [-222, -77, -70, null], "600 K": [-326, -162, -132, null], "900 K": [-444, -271, -188, null]}}, "conductivity_over_relaxation_time_1e18_per_ohm_m_s": {"300 K": [0.22, 1.9, 12, null], "600 K": [0.19, 1.7, 11, null], "900 K": [0.15, 1.4, 9.9, null]}, "conductivity_over_relaxation_time_by_axis_1e18_per_ohm_m_s": {"a": {"300 K": [0.22, 2.0, 12, null], "600 K": [0.2, 1.8, 12, null], "900 K": [0.15, 1.4, 10, null]}, "c": {"300 K": [0.21, 1.8, 10, null], "600 K": [0.18, 1.6, 10, null], "900 K": [0.14, 1.3, 8.9, null]}}, "undoped_seebeck_coefficient_microvolt_per_K": {"600 K": -621, "900 K": -413}, "undoped_seebeck_coefficient_with_scattering_by_density_of_states_microvolt_per_K": {"600 K": -968, "900 K": -643}, "undoped_seebeck_coefficient_by_axis_microvolt_per_K": {"a": {"600 K": -643, "900 K": -434}, "c": {"600 K": -573, "900 K": -369}}, "undoped_conductivity_over_relaxation_time_1e18_per_ohm_m_s": {"600 K": 3.8e-05, "900 K": 0.0033}, "undoped_conductivity_over_relaxation_time_by_axis_1e18_per_ohm_m_s": {"a": {"600 K": 3.9e-05, "900 K": 0.0033}, "c": {"600 K": 3.7e-05, "900 K": 0.0032}}, "undoped_carriers_of_each_sign_per_cm3": {"600 K": 160000000000000.0, "900 K": 1.7e+16}, "fermi_level_above_the_conduction_band_bottom_eV": {"300 K": [0.01, 0.13, 0.36, null], "600 K": [-0.06, 0.1, 0.32, null], "900 K": [-0.17, 0.03, 0.26, null]}, "conductivity_mass_in_electron_masses": {"300 K": [0.13, 0.15, 0.24, null], "600 K": [0.15, 0.17, 0.26, null], "900 K": [0.19, 0.21, 0.29, null]}, "seebeck_mass_in_electron_masses": {"300 K": [0.12, 0.13, 0.53, null], "600 K": [0.14, 0.16, 0.57, null], "900 K": [0.24, 0.28, 0.65, null]}, "highest_power_factor_over_relaxation_time_1e10_W_per_m_K2_s": {"300 K": 13, "600 K": 44, "900 K": 75}, "doping_at_that_power_factor_per_cm3": {"300 K": 5e+20, "600 K": 6e+20, "900 K": 8e+20}, "seebeck_coefficient_at_that_power_factor_microvolt_per_K": {"300 K": -56, "600 K": -96, "900 K": -120}, "with_a_coefficient_of_at_least_100_microvolt_per_K": {"highest_power_factor_over_relaxation_time_1e10_W_per_m_K2_s": {"300 K": 1.3, "600 K": 43}, "doping_at_that_power_factor_per_cm3": {"300 K": 3e+18, "600 K": 5e+20}, "seebeck_coefficient_at_that_power_factor_microvolt_per_K": {"300 K": -137, "600 K": -100}}, "gap_of_these_bands_eV": 1.16}, "ground_state": {"method": "r²SCAN+rVV10", "program": "dft", "energy_above_hull_meV_per_atom": 24, "magnetic_order": "none"}, "notes_on_the_results": {"notes": ["The bands have a gap of 1.16 eV, against a gap of 1.31 eV without spin–orbit coupling.", "Within 0.3 eV of their bottom, the conduction bands have minima at Γ (one valley) and at the zone-boundary point k = (0.5, 0.5, 0) (2 valleys, 0.29 eV higher). Here k is in the reciprocal axes of the conventional cell. Valleys with a barrier of under 15 meV between them count as one.", "The undoped values hang on the gap, and the coefficient above all on the assumption that electrons and holes have the same relaxation time. At 600 and 900 K they hold only for a perfect crystal, since a real one's defects can outnumber so few carriers. At 600 K the coefficient can be tens of μV/K off, since the sums count no state over 18 kT from the Fermi level. At 300 K the gap is too wide for the sums to give them.", "A null Seebeck coefficient at one doping is where the Fermi level would lie over 0.5 eV beyond the gap, which wasn't calculated.", "The highest power factor is sought among the dopings of 10¹⁷ to 10²¹ per cm³ that give the coefficient the carriers' own sign, and leave the Fermi level within 0.5 eV of the gap. At 300, 600 and 900 K it is still rising at one of those limits. At 300 and 600 K its coefficient is under 100 μV/K in size, so the carriers' own conduction of heat would leave a poor thermoelectric."]}, "run_times": {"this_property": ["r²SCAN single point, 2 runs (8 atoms): 12 s (4×4×4 k-mesh) and 18 s (200 k-points) on 4 vCPUs (AMD EPYC).", "r²SCAN single point with band energies, 2 runs (8 atoms, 4×4×4 k-mesh): 18 s (bands at 28 k-points) and 24 s (bands at 62 k-points) on 4 vCPUs (AMD EPYC).", "r²SCAN+SOC single point with band energies, 4 runs (8 atoms, 4×4×4 k-mesh): from 12 s (bands at 24 k-points) to 35 s (bands at 109 k-points) on 16 vCPUs (AMD EPYC), summing to 93 s.", "BoltzTraP2, band interpolation and Boltzmann transport (8 atoms, 18 bands, 196 irreducible k-points): 20 s on 4 vCPUs (Intel Xeon).", "BoltzTraP2, band interpolation and search for valleys (8 atoms, 18 bands, 196 irreducible k-points): 11 s on 4 vCPUs (Intel Xeon).", "Together these used 32 vCPU-minutes."]}}